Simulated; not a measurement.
{"formula": "Ti2PdPt5", "space_group": "Pbam", "property": "electric field gradients and quadrupole couplings", "method": {"name": "r²SCAN", "program": "our DFT code", "known_error": "These runs use's own PAW data, which differ from the ground state's."}, "notes": ["The gradients are for atoms at rest. Vzz is the tensor's principal value of largest size. A coupling is the size of eQVzz/h, for the isotope's tabulated quadrupole moment Q (Stone, IAEA, INDC(NDS)-0833, 2021). A site's number counts its element's sites in the structure's order.", "Spin–orbit coupling is left out, which can move the gradients at and beside Pt. In our tests it moved some heavy elements' by next to nothing, and Bi's in Bi₂Se₃ by over half."], "caution": "Some of these results are doubtful; see the notes after them.", "structure": {"cell": {"a": 5.532, "b": 11.067, "c": 3.923}, "sites": [["Ti", "4g", 0.2477, 0.3747, 0], ["Pd", "2b", 0, 0, 0.5], ["Pt", "2d", 0, 0.5, 0.5], ["Pt", "4g", 0.2488, 0.1242, 0], ["Pt", "4h", 0.0006, 0.7498, 0.5]], "relaxed_in": "r²SCAN", "starting_structure": "a calculated one from the Alexandria database"}, "values": {"sites": {"Ti": {"Vzz_1e21_V_per_m2": -0.28, "asymmetry": 0.48, "isotope": "49Ti", "quadrupole_coupling_size_MHz": 1.65, "highest_NQR_line_MHz": 0.345}, "Pd": {"Vzz_1e21_V_per_m2": -5.73, "asymmetry": 0.03, "isotope": "105Pd", "quadrupole_coupling_size_MHz": 91.4, "highest_NQR_line_MHz": 27.4}, "Pt1": {"Vzz_1e21_V_per_m2": -10.2, "asymmetry": 0.34, "Vzz_axis": "at 43° to its shortest bond (to Pd)"}, "Pt2": {"Vzz_1e21_V_per_m2": -10.0, "asymmetry": 0.2, "Vzz_axis": "along c"}, "Pt3": {"Vzz_1e21_V_per_m2": -9.41, "asymmetry": 0.01, "Vzz_axis": "at 45° to its shortest bond (to Pt)"}}}, "ground_state": {"method": "r²SCAN", "program": "our DFT code", "energy_above_hull_meV_per_atom": 4, "magnetic_order": "none"}, "notes_on_the_results": {"notes": ["By Löwdin's projections in our DFT code, Pt1's d orbitals hold 8.98 electrons, and dxy + dx²−y² − (dxz + dyz)/2 − dz² is −0.02, with z along the axis of Vzz; Pt2's d orbitals hold 8.98 electrons, and dxy + dx²−y² − (dxz + dyz)/2 − dz² is −0.02, with z along the axis of Vzz; Pt3's d orbitals hold 8.97 electrons, and dxy + dx²−y² − (dxz + dyz)/2 − dz² is −0.01, with z along the axis of Vzz. These counts move charge from anions to cations, so they compare only between sites with like neighbours, and to about 0.03 electron. A positive imbalance makes Vzz more positive, but uneven p orbitals, which aren't counted, often outweigh it.", "The gradient at Pd, Pt1, Pt2 and Pt3 is what is left of large parts that cancel. In our repeats of gradients over 0.3 × 10²¹ V/m² that passed our other checks, our DFT code's and VASP's sizes differed by over a quarter at 3 of 36 sites of Pd.", "At Ti and Pd, a coarser mesh of k-points may change the gradient by up to a quarter, or by 0.04 × 10²¹ V/m² where it is small.", "We haven't compared a gradient at Pt1, Pt2 and Pt3 with measurement, so the known error doesn't cover it."]}, "run_times": {"this_property": ["Our DFT code, r²SCAN single point with electric field gradients (16 atoms, 800 k-points): 58 s on 4 vCPUs (AMD EPYC).", "Our DFT code, r²SCAN single point with electric field gradients on a coarser k-mesh as a check (16 atoms, 378 k-points): 65 s on 4 vCPUs (Intel Xeon).", "Our DFT code, r²SCAN single point (16 atoms, 378 k-points): 20 s on 16 vCPUs (AMD EPYC).", "Together these used 14 vCPU-minutes."]}}